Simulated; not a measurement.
{"material": "amorphous Al₈₅Sc₉Zr₆ oxide", "family": "amorphous high-κ oxides", "design": {"base": "Al", "second": "Sc", "second_percent": 9, "third": "Zr", "third_percent": 6, "fourth": null, "fourth_percent": 0, "nitrogen": 0}, "nominal_atomic_percent": {"Al": 33.6, "O": 60.47, "Sc": 3.56, "Zr": 2.37}, "method": "One cell of this glass, which learned potentials quenched from the melt and DFT then relaxed. One cell's values scatter about the glass's. Springs kept the hot anions from pairing. So fast a quench leaves more disorder than a real glass has, and the composition may really crystallise or unmix. VASP then calculated the cells in r²SCAN+rVV10 at one k-point, without spin. A cell counts as relaxed if no force is over 0.15 eV/Å. A learned potential proposes how the ions follow a strain or a field, and directions in which it slides are pinned. That can leave one cell's modulus a fifth too high. The moduli are Voigt's averages, an upper bound. Neighbours are counted within 1.32 times the cation's usual distance to its three nearest anions, and their means are over the cations. The mean bond length averages each kind of bond's median. The formation energy is from the elements' crystals and molecules, whose runs had their own cutoff and k-meshes, with no correction. The electrons' responses are plain r²SCAN's. The spectrum is of independent electrons on a finer mesh, with the empty bands raised by HSE06's shift. Tauc's line is fitted where α is 30,000 to 200,000 per cm, and no gap is given where it ends well below the cells' lowest transitions. The index is at 633 nm, from ε∞ in a finite field, with that spectrum's dispersion.", "check_against_measurements": {"summary": "Against measurements on dense films and bulk glasses of oxides and oxynitrides, this method's mean error, and its root-mean-square error in a change, were: density 1% low and 5% (45 cases); Young's modulus 18% low and 21% (29 cases); index 1% high and 3% (34 cases); dielectric constant κ 3% low and 37% (76 cases); Tauc gap 13% low and 23% (31 cases, and 1 with no value). Over amorphous materials of all sorts, they were 1% high and 2% for 50 bond lengths, and 1% high and 13% for 53 coordination numbers. No formation energy or thermal conductivity was compared.", "properties": {"density": {"bar": "met", "least_change_taken_as_resolved": "12%"}, "Young's modulus": {"bar": "missed, with an error in a change of 21% (23% among films), against a bar of 11% and 64% for predicting no change", "least_change_taken_as_resolved": "26%"}, "refractive index": {"bar": "missed, with an error in a change of 4.1% among films, against a bar of 3.5% and 19% for predicting no change", "least_change_taken_as_resolved": "7%"}, "dielectric constant κ": {"bar": "missed, with an error in a change of 37% (45% among films), against a bar of 15% and 90% for predicting no change", "least_change_taken_as_resolved": "57%"}, "Tauc gap": {"bar": "missed, with an error in a change of 23%, against a bar of 9% and 39% for predicting no change", "least_change_taken_as_resolved": "26%"}, "mean bond length": {"bar": "missed, with an error in a change of 2.7% among films, against a bar of 2% and 22% for predicting no change", "least_change_taken_as_resolved": "4%"}, "mean coordination number": {"bar": "missed, with an error in a change of 13% (15% among films), against a bar of 10% and 69% for predicting no change", "least_change_taken_as_resolved": "17%"}}}, "atoms_in_the_cell": {"Al": 34, "O": 61, "Sc": 4, "Zr": 2}, "density_g_per_cm3": 3.359, "youngs_modulus_gpa": 136.006, "mean_coordination": 4.75, "mean_bond_length_angstrom": 1.86, "formation_energy_ev_per_atom": -3.285, "static_dielectric_constant": 10.432, "refractive_index": 1.749, "tauc_gap_ev": 5.953, "bulk_modulus_gpa": 105.426, "shear_modulus_gpa": 52.921, "electronic_dielectric_constant": 3.005, "hse06_gap_between_levels_at_gamma_ev": 5.617, "failures": [], "structure_from_the_learned_potential": {"cubic_cell_side_angstrom": 10.367, "positions_angstrom": {"Al": [[8.91, 6.531, 6.235], [6.02, 7.54, 3.226], [4.754, 9.749, 4.864], [4.29, 8.255, 0.697], [9.574, 7.312, 0.863], [5.286, 1.936, 9.873], [9.321, 2.186, 2.641], [0.595, 9.808, 1.999], [2.084, 8.807, 4.515], [0.408, 1.1, 10.158], [3.015, 3.293, 0.945], [2.752, 7.191, 7.388], [8.11, 2.201, 10.06], [9.757, 4.972, 9.039], [2.39, 2.73, 3.909], [5.775, 6.664, 5.738], [4.925, 6.293, 8.696], [8.33, 5.588, 3.123], [0.768, 1.723, 5.598], [5.14, 4.076, 5.275], [8.859, 1.066, 7.383], [7.741, 9.124, 9.602], [0.001, 7.393, 4.094], [0.077, 4.124, 4.42], [7.507, 8.961, 7.065], [3.528, 0.301, 2.23], [3.481, 5.914, 1.627], [3.771, 1.715, 6.231], [2.684, 5.696, 4.665], [6.855, 6.204, 0.135], [4.664, 9.579, 8.171], [2.792, 1.58, 9.133], [1.76, 5.892, 9.853], [1.897, 8.81, 10.045]], "O": [[9.402, 1.413, 9.086], [3.904, 2.995, 9.803], [6.066, 5.021, 6.481], [8.583, 3.853, 9.542], [9.624, 5.749, 4.77], [2.173, 5.887, 6.317], [10.191, 0.957, 1.507], [0.161, 8.75, 0.639], [7.037, 8.735, 2.463], [3.46, 3.414, 5.273], [6.715, 2.29, 8.986], [5.659, 0.594, 4.0], [8.033, 7.54, 10.355], [7.586, 0.165, 6.375], [6.309, 5.267, 9.102], [8.286, 2.575, 6.587], [4.836, 9.809, 1.411], [4.411, 10.315, 6.504], [2.622, 2.155, 7.505], [2.2, 4.872, 0.916], [10.319, 6.096, 10.284], [0.609, 3.447, 6.029], [3.24, 5.794, 8.689], [7.359, 7.374, 6.431], [5.43, 2.439, 6.282], [2.222, 9.919, 1.302], [4.631, 7.334, 7.236], [1.745, 4.459, 3.747], [7.297, 5.373, 1.595], [6.989, 6.297, 4.047], [5.364, 7.121, 10.239], [9.129, 3.952, 3.198], [3.372, 9.677, 3.752], [1.411, 7.654, 8.607], [2.392, 1.273, 5.066], [10.35, 0.559, 6.575], [9.466, 6.931, 2.584], [2.22, 8.643, 6.278], [6.277, 3.429, 4.033], [8.001, 2.448, 1.422], [4.404, 4.399, 1.783], [4.56, 7.192, 2.254], [5.455, 8.195, 4.796], [6.366, 9.124, 8.434], [1.825, 7.109, 3.974], [1.039, 4.551, 8.774], [2.623, 7.267, 0.644], [1.426, 0.006, 9.129], [0.416, 2.246, 3.868], [8.889, 9.212, 8.204], [3.63, 8.754, 9.364], [9.936, 7.942, 5.837], [8.93, 5.464, 7.579], [0.533, 9.18, 3.637], [4.44, 5.719, 4.712], [3.037, 2.059, 2.4], [1.697, 2.237, 0.019], [4.357, 0.716, 9.047], [7.607, 0.158, 0.217], [8.195, 1.132, 3.559], [5.56, 1.874, 1.248]], "Sc": [[7.282, 3.988, 7.826], [0.486, 9.064, 7.348], [6.237, 3.623, 2.068], [2.106, 4.119, 7.258]], "Zr": [[6.798, 0.277, 2.092], [7.019, 1.758, 5.13]]}}, "structure_relaxed_by_dft": {"cubic_cell_side_angstrom": 10.37, "positions_angstrom": {"Al": [[8.906, 6.529, 6.233], [6.019, 7.532, 3.22], [4.759, 9.75, 4.865], [4.292, 8.261, 0.699], [9.579, 7.315, 0.868], [5.285, 1.925, 9.883], [9.32, 2.19, 2.637], [0.601, 9.814, 2.003], [2.086, 8.808, 4.518], [0.406, 1.096, 10.155], [3.006, 3.295, 0.947], [2.756, 7.196, 7.394], [8.114, 2.188, 10.063], [9.755, 4.972, 9.043], [2.394, 2.739, 3.915], [5.778, 6.665, 5.739], [4.931, 6.31, 8.705], [8.332, 5.59, 3.129], [0.76, 1.713, 5.584], [5.142, 4.077, 5.274], [8.865, 1.071, 7.379], [7.74, 9.125, 9.599], [10.368, 7.399, 4.097], [0.073, 4.123, 4.422], [7.509, 8.967, 7.057], [3.528, 0.306, 2.234], [3.469, 5.916, 1.627], [3.775, 1.716, 6.236], [2.686, 5.696, 4.675], [6.861, 6.218, 0.138], [4.664, 9.581, 8.172], [2.796, 1.582, 9.143], [1.755, 5.9, 9.849], [1.896, 8.812, 10.051]], "O": [[9.403, 1.404, 9.081], [3.908, 2.99, 9.817], [6.085, 5.015, 6.473], [8.59, 3.839, 9.538], [9.629, 5.749, 4.773], [2.179, 5.886, 6.329], [10.193, 0.957, 1.505], [0.17, 8.751, 0.644], [7.041, 8.729, 2.459], [3.462, 3.424, 5.278], [6.712, 2.29, 8.996], [5.666, 0.591, 4.004], [8.044, 7.547, 10.357], [7.598, 0.17, 6.373], [6.308, 5.273, 9.114], [8.291, 2.58, 6.586], [4.836, 9.808, 1.421], [4.413, 10.318, 6.506], [2.632, 2.154, 7.513], [2.192, 4.875, 0.907], [10.318, 6.093, 10.292], [0.609, 3.438, 6.024], [3.245, 5.812, 8.702], [7.359, 7.375, 6.435], [5.431, 2.439, 6.278], [2.225, 9.928, 1.297], [4.635, 7.331, 7.232], [1.745, 4.462, 3.757], [7.303, 5.379, 1.596], [6.988, 6.294, 4.048], [5.385, 7.154, 10.235], [9.121, 3.951, 3.207], [3.374, 9.683, 3.756], [1.406, 7.649, 8.616], [2.395, 1.284, 5.071], [10.355, 0.555, 6.576], [9.47, 6.931, 2.588], [2.22, 8.64, 6.284], [6.274, 3.428, 4.025], [8.005, 2.455, 1.418], [4.398, 4.403, 1.782], [4.56, 7.189, 2.248], [5.454, 8.193, 4.788], [6.369, 9.134, 8.426], [1.824, 7.11, 3.993], [1.037, 4.563, 8.766], [2.624, 7.275, 0.647], [1.426, 0.003, 9.13], [0.415, 2.247, 3.86], [8.892, 9.206, 8.203], [3.625, 8.755, 9.362], [9.936, 7.941, 5.84], [8.924, 5.468, 7.583], [0.54, 9.184, 3.64], [4.442, 5.721, 4.725], [3.041, 2.065, 2.404], [1.695, 2.235, 0.021], [4.355, 0.71, 9.054], [7.606, 0.161, 0.21], [8.196, 1.131, 3.555], [5.559, 1.862, 1.256]], "Sc": [[7.281, 3.992, 7.836], [0.485, 9.064, 7.357], [6.232, 3.627, 2.061], [2.106, 4.115, 7.259]], "Zr": [[6.8, 0.27, 2.096], [7.027, 1.772, 5.125]]}}, "run_times": ["melt and quench on the learned potential PET-MAD-S 1.6 (with VASP's single points, to correct its pressure), 6 runs (99 to 101 atoms): 5,397 to 7,925 s each on 4 vCPUs (AMD EPYC).", "r²SCAN+rVV10 relaxation in VASP, 6 runs (99 to 101 atoms): 335 to 462 s each on 16 vCPUs (AMD EPYC, Intel Xeon).", "r²SCAN response to a field in VASP, 4 runs (99 to 101 atoms): 741 to 1,532 s each on 16 vCPUs (AMD EPYC).", "r²SCAN+rVV10 force constants in VASP, 4 runs (99 to 101 atoms): 422 to 882 s each on 16 vCPUs (AMD EPYC).", "r²SCAN+rVV10 elastic constants in VASP, 6 runs (99 to 101 atoms): 674 to 1,231 s each on 16 vCPUs (AMD EPYC, Intel Xeon).", "HSE06 levels in VASP, 4 runs (99 to 101 atoms): 142 to 160 s each on 16 vCPUs (AMD EPYC, Intel Xeon).", "r²SCAN optical spectrum in VASP, 4 runs (99 to 101 atoms): 379 to 798 s each on 16 vCPUs (AMD EPYC, Intel Xeon)."]}